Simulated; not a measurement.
{"formula": "ScSb3Te6", "space_group": "R-3m", "property": "point defect", "of": {"defect": "interstitial Te"}, "method": {"name": "DD-RSH-CAM supercell at one k-point, with the atoms relaxed from where r²SCAN+rVV10 left them after a search in PBEsol, and corrected for its size, with r²SCAN+rVV10's changes of energy in a larger supercell of 120 atoms", "program": "VASP 6.6.1, with our DFT code for the band gap and the permittivities, and pydefect 0.10.1 for the correction", "known_error": "This sort of defect wasn't checked systematically, but donors' levels deeper than 0.1 eV were 0.4 eV from measured ones on average, and anion vacancies' 0.2 eV; those tests had no larger supercell and no relaxation in the hybrid."}, "notes": ["Charges from +4 to −2 were calculated, in a supercell of 60 atoms whose images lie 11.5 Å apart. There, at one mean-value k-point, away from Γ, VASP relaxed 53 defect structures with PBEsol, and then, with r²SCAN+rVV10, the best at each charge that the defect held. A relaxation stops, often at its first step in the second functional, once it is predicted to gain under 4 meV more in the first or 8 meV in the second, and that gain is counted. One that runs out of steps may have up to 50 meV left. The size correction (after Kumagai and Oba) uses a static permittivity of 17 to 76 by axis.", "Each charge's spin was chosen in PBEsol, at a k-point that splits degenerate levels, so a higher one may be the true one. Only its likeliest places were calculated, so a lower one may have been missed. Only the nearest neighbours are listed, so longer bonds may be left out.", "The remaining notes are on the crystal's structure and ground state.", "Without spin–orbit coupling, a narrow gap in r²SCAN+rVV10 of a compound of Sb, Te, Hg or Tl can be too wide as well as too narrow."], "caution": "Some of these results are doubtful; see the notes after them.", "structure": {"cell": {"a": 8.486, "c": 31.159}, "sites": [["Sc", "6c", 0, 0, 0.3897], ["Sb", "18h", 0.166, 0.834, 0.9348], ["Te", "3a", 0, 0, 0], ["Te", "6c", 0, 0, 0.2133], ["Te", "9e", 0.5, 0, 0], ["Te", "18h", 0.1575, 0.8425, 0.5524]], "relaxed_in": "r²SCAN+rVV10", "starting_structure": "an ordered model of a disordered alloy, made by putting other elements into a structure from the Materials Project or the Crystallography Open Database and relaxing it with the learned potential PET-OMat"}, "values": {"host_band_gap_eV": 0.94, "stable_charges": [4, 0], "further_charges_may_be_stable": true, "transition_levels": [{"charges": "+4/0", "above_valence_band_eV": 0.21, "below_conduction_band_eV": 0.73}]}, "ground_state": {"method": "r²SCAN+rVV10", "program": "our DFT code", "energy_above_hull_meV_per_atom": 8, "magnetic_order": "none"}, "notes_on_the_results": {"notes": ["VASP then relaxed the perfect cell and seven of the defect's structures in DD-RSH-CAM, on the same lattice but without dispersion forces. The perfect cell's atoms moved by up to 0.07 Å, which gained 0.11 eV, and the defect's structures were given the same moves beforehand. The valence-band top is the perfect cell's highest level, moved by r²SCAN's step from its k-point to the true top. The gap of 0.94 eV is DD-RSH-CAM's by our DFT code on r²SCAN's structure, plus the 0.04 eV by which relaxing widened it at the cell's k-point. These values leave out spin–orbit coupling, which narrows the ground state's gap by 0.08 eV. DD-RSH-CAM's share of exact exchange falls from 100% at short range to 5% at long range, which is the inverse of the crystal's electronic permittivity, and is half way between at 0.4 Å.", "With r²SCAN+rVV10, VASP also relaxed the states that are stable or nearly so in a larger supercell, of 120 atoms whose images lie 16.6 Å apart, and corrected them likewise. That changed their energies by +0.47 eV at +4, +0.32 eV at +3, +0.12 eV at +2, +0.03 eV at +1 and +0.09 eV at 0. DD-RSH-CAM wasn't run in that cell, and its energies at those charges are given the same changes.", "As the Fermi level rises through the gap, the defect's charge goes from +4 to 0. (+4/0) lies 0.21 eV above the valence-band top and 0.73 eV below the conduction-band bottom. It takes more than one electron at once (negative U), and there the charge +3 lies 0.15 eV higher, +2 lies 0.06 eV higher and +1 lies 0.04 eV higher. No negative state was found to be stable in the gap (though the crossing (0/−2) lies only 0.18 eV inside the conduction band).", "Counting from the valence-band top, the study from r²SCAN+rVV10's energies, in HSE06's gap of 1.0 eV, has (+4/0) at 0.21 eV. That puts (+4/0) 0.77 eV below HSE06's conduction-band bottom.", "At a charge of 0, it has 2 Te at 2.74 to 3.15 Å, 1 Sb at 2.84 Å and 1 Sc at 2.98 Å, and one Te atom has moved 1.4 Å away from it. At a charge of +4, it has 6 Te at 2.98 to 3.01 Å and 2 Sc at 3.62 Å.", "At a charge of +2 it can rearrange, but the best such structure that was found misses being stable by 0.06 eV where it comes nearest: it has 3 Te at 2.72 to 3.13 Å and 1 Sb at 2.96 Å, and one Te atom has moved 0.9 Å away from it.", "The defect's own relaxation in DD-RSH-CAM gained 0.03 eV at +4, 0.03 eV at +3, 0.05 eV at +2, 0.02 eV at +1, 0.02 eV at 0, 0.04 eV at −1 and 0.08 eV at −2.", "The following capture's numbers are only for information, and aren't settled, since one of its two states isn't counted as stable. At a charge of +4 the defect can capture an electron from the conduction-band bottom, which frees 0.58 eV. The atoms then move, by 2.8 amu^½ Å in mass-weighted distance, and give 0.13 eV to phonons, so the emission peaks at 0.45 eV. By the forces that set off that motion, the phonons' mean energy is 13 meV, and so the Huang–Rhys factor is 9.7. That makes the band 0.10 eV wide at half its height in the cold, and 0.19 eV at 300 K. The two states' parabolas cross 0.40 eV up, which is the classical barrier to capture without light. Any error in DD-RSH-CAM's gap passes into these energies. This capture is at the level (+4/+3), 0.35 eV above the valence-band top and 0.58 eV below the conduction-band bottom. That isn't among the levels above, since the state at a charge of +3 misses being stable by 0.15 eV where it comes nearest. In that state, with one unpaired electron and 32% of the atoms' spin on one Te, it has 6 Te at 2.96 to 3.10 Å and 2 Sc at 3.58 Å.", "That near the valence-band top, and at so high a charge, (+4/0) may not lie in the gap at all, given the error of the correction for the cell's size. The search stops at a charge of +4, though the defect has more electrons to lose. So a level may be missing where the Fermi level is low."]}, "run_times": {"this_property": ["Our DFT code, r²SCAN DFPT permittivity and Born charges with their ground state (20 atoms, 108 k-points, 256-point k-mesh for the density and further k-points of its own for the field's response): 7.1 min on 16 vCPUs (AMD EPYC).", "Our DFT code, RPA@r²SCAN dielectric matrix at one q-point with its ground state (20 atoms, 1 k-point, 2,702 empty bands, 100 eV screening cutoff): 66 s on 16 vCPUs (AMD EPYC).", "Our DFT code, DD-RSH-CAM single point (20 atoms, 25 k-points): 2.6 min on 16 vCPUs (AMD EPYC).", "Our DFT code, DD-RSH-CAM's screened stand-in single point with band energies (20 atoms, 25 k-points, bands at 4 k-points): 3.3 min on 32 vCPUs (AMD EPYC).", "Our DFT code, r²SCAN single point (20 atoms, 16 k-points): 10 s on 4 vCPUs (AMD EPYC).", "Our DFT code, r²SCAN single point (20 atoms, 108 k-points): 12 s on 16 vCPUs (AMD EPYC).", "Our DFT code, r²SCAN single point with band energies, 2 runs (20 atoms, 49 k-points): 12 s (bands at 19 k-points) and 15 s (bands at 39 k-points) on 16 vCPUs (AMD EPYC).", "Our DFT code, r²SCAN single point with band energies (20 atoms, 36 k-points, bands at 4 k-points): 14 s on 4 vCPUs (AMD EPYC).", "Our DFT code, HSE06 single point with band energies (20 atoms, 25 k-points, bands at 4 k-points): 2.4 min on 32 vCPUs (AMD EPYC).", "Our DFT code, r²SCAN DFPT Γ-point phonons, permittivity and Born charges with their ground state (20 atoms, 49 k-points, 196-point k-mesh for the density and further k-points of its own for the field's response): 9.3 min on 16 vCPUs (AMD EPYC).", "pydefect, finite-size charge corrections, 59 runs: 2 to 3 s each on 4 vCPUs, summing to 2.2 min.", "Its runs, timed or not, include those on the perfect crystal, and the semilocal search for the defect's structures."]}}